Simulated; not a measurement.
{"formula": "Ca3Mg4Ga4", "space_group": "Immm", "property": "electric field gradients and quadrupole couplings", "method": {"name": "r²SCAN", "program": "dft", "known_error": "In our tests on 74 crystals, 83 quadrupole couplings of various elements lay typically 10% from the measured ones, and within 25% four times in five, though small ones can be far off."}, "notes": ["The gradients are for atoms at rest. Vzz is the tensor's principal value of largest size. A coupling is the size of eQVzz/h, for the isotope's tabulated quadrupole moment Q (Stone, IAEA, INDC(NDS)-0833, 2021). A site's number counts its element's sites in the structure's order."], "caution": "Some of these results are doubtful; see the notes after them.", "structure": {"cell": {"a": 4.505, "b": 7.638, "c": 15.042}, "sites": [["Ca", "2a", 0, 0, 0], ["Ca", "4j", 0.5, 0, 0.3787], ["Mg", "8l", 0, 0.3059, 0.3276], ["Ga", "4h", 0, 0.1706, 0.5], ["Ga", "4i", 0, 0, 0.2198]], "relaxed_in": "r²SCAN", "starting_structure": "a calculated one from the Alexandria database"}, "values": {"sites": {"Ca1": {"Vzz_1e21_V_per_m2": 1.17, "asymmetry": 0.17, "isotope": "43Ca", "quadrupole_coupling_size_MHz": 1.16, "highest_NQR_line_MHz": 0.247}, "Ca2": {"Vzz_1e21_V_per_m2": 2.2, "asymmetry": 0.11, "isotope": "43Ca", "quadrupole_coupling_size_MHz": 2.17, "highest_NQR_line_MHz": 0.464}, "Mg": {"Vzz_1e21_V_per_m2": -0.56, "asymmetry": 0.4, "isotope": "25Mg", "quadrupole_coupling_size_MHz": 2.7, "highest_NQR_line_MHz": 0.786}, "Ga1": {"Vzz_1e21_V_per_m2": 2.8, "asymmetry": 0.53, "Vzz_axis": "along a", "isotope": "69Ga", "quadrupole_coupling_size_MHz": 11.6, "highest_NQR_line_MHz": 6.04}, "Ga2": {"Vzz_1e21_V_per_m2": -4.64, "asymmetry": 0.07, "Vzz_axis": "along a", "isotope": "69Ga", "quadrupole_coupling_size_MHz": 19.2, "highest_NQR_line_MHz": 9.61}}}, "ground_state": {"method": "r²SCAN", "program": "dft", "energy_above_hull_meV_per_atom": 18, "magnetic_order": "none"}, "notes_on_the_results": {"notes": ["By Löwdin's projections, Ga1's p orbital along the axis of Vzz holds 0.92 electrons, and the two across it 0.97 each on average; Ga2's p orbital along the axis of Vzz holds 1.25 electrons, and the two across it 1.12 each on average. These counts move charge from anions to cations, so they compare only between sites with like neighbours, and to about 0.03 electron. In our tests an imbalance of under 0.2 electron followed the gradient poorly.", "At Ca1, Ca2 and Mg, a coarser mesh of k-points may change the gradient by up to a quarter, or by 0.04 × 10²¹ V/m² where it is small."]}, "run_times": {"this_property": ["r²SCAN single point with electric field gradients, 2 runs (11 atoms): 10 s (432 k-points) and 12 s (784 k-points) on 16 vCPUs (AMD EPYC).", "r²SCAN single point (11 atoms, 432 k-points): 16 s on 16 vCPUs (AMD EPYC).", "Together these used 10 vCPU-minutes."]}}